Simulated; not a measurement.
{"formula": "Li3Cr2PaTe6", "space_group": "C2/m", "property": "Bader charges", "method": {"name": "r²SCAN+rVV10, with Bader's analysis of the density", "program": "our DFT code", "known_error": "In our tests on over 100 crystals, our DFT code's and VASP's mean charges of an element differed by 0.01 e in the median, and by about 0.3 e at most, in perchlorates, where our DFT code's match a calculation with all the electrons."}, "notes": ["A Bader charge is not an oxidation state: in a salt it's usually smaller, and in an alloy it also counts how the atoms share the space.", "Our own script averages the atoms' charges, and gives any maximum of the density on a bond between two like atoms of a non-metal or metalloid to those atoms.", "Electrons between the atoms, as in an electride, count as an atom's unless the density has a maximum there.", "The values leave out spin–orbit coupling.", "The remaining notes are on the crystal's structure and ground state.", "Few compounds of Pa have been made, so a missing competing phase is likelier than usual.", "A partly filled 5f shell has several states in r²SCAN, and a calculation can end in one that is up to 0.1 eV per atom above the lowest, with another gap and another ranking of the magnetic orders. In our tests, r²SCAN's volumes for metals with moments on uranium, plutonium or americium ran from 6% too small to 15% too large.", "The ground state's moments on protactinium are the spins alone, without the orbital moments that spin–orbit coupling brings. The real moments on protactinium, and their order, may be quite different, and in many such metals they vanish.", "DFT can miss strong correlation in the 5f bands of protactinium, so the real states at the Fermi level may be quite different.", "r²SCAN+rVV10 can give a metal moments that are too large, or that the real one lacks, and can choose the wrong order.", "r²SCAN puts the magnetic metals Cr, Fe and Co too low in energy beside many of their compounds, so this crystal's energy above the hull may be too high."], "caution": "The crystal's structure or ground state is in some doubt; see the notes after the results.", "structure": {"cell": {"a": 7.132, "b": 12.335, "c": 7.309, "beta": 108.87}, "sites": [["Li", "2a", 0, 0, 0], ["Li", "4g", 0, 0.3395, 0], ["Cr", "4h", 0, 0.1674, 0.5], ["Pa", "2d", 0, 0.5, 0.5], ["Te", "4i", 0.2276, 0, 0.7413], ["Te", "8j", 0.2431, 0.1761, 0.2578]], "relaxed_in": "r²SCAN+rVV10", "starting_structure": "a calculated one from the Alexandria database"}, "values": {"mean_charges_e": {"Li": 0.9, "Cr": 0.98, "Pa": 1.89, "Te": -1.09}, "mean_basin_volumes_Å3": {"Li": 4.1, "Cr": 13.5, "Pa": 22.0, "Te": 40.5}}, "ground_state": {"method": "r²SCAN+rVV10", "program": "our DFT code", "energy_above_hull_meV_per_atom": 31, "magnetic_order": "ferromagnetic", "kind_of_order_is_decided_in_this_method": false}, "notes_on_the_results": {"notes": ["The remaining notes are on the crystal's structure and ground state.", "The magnetic order is undecided, since the lowest states are too close to rank with confidence."]}, "run_times": {"this_property": ["Our DFT code, r²SCAN+rVV10 single point with Bader charges (12 atoms, 336 k-points, spin-polarised): 2.6 min on 16 vCPUs (Intel Xeon)."]}}